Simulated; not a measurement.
{"formula": "ZnAl2GeN4", "space_group": "I-42m", "property": "point defect", "of": {"defect": "Zn vacancy"}, "method": {"name": "r²SCAN supercell at one k-point, searched from several starting structures in PBEsol, corrected for its size, and set against HSE06's band edges", "program": "VASP 6.6.1, with our DFT code for the band edges and the permittivity, and pydefect 0.10.1 for the correction", "known_error": "This sort of defect wasn't checked systematically, but donors' levels deeper than 0.1 eV were 0.4 eV from measured ones on average, and anion vacancies' 0.6 eV; formation energies were 0.5 eV off for Schottky and Frenkel pairs, nearly all in halides, and a like calculation of neutral oxygen vacancies was 0.8 eV off."}, "notes": ["Charges from +4 to −2 were calculated, in a supercell of 80 atoms whose images lie 9.8 Å apart. There, at one mean-value k-point, away from Γ, VASP relaxed 35 defect structures with PBEsol, and then, with r²SCAN, the best at each charge that the defect held. A relaxation stops, often at its first step in the second functional, once it is predicted to gain under 4 meV more in the first or 8 meV in the second, and that gain is counted. One that runs out of steps may have up to 50 meV left. The size correction (after Kumagai and Oba) uses a static permittivity of 8.8 to 9.0 by axis.", "At a charge of 0 or above, the vacancy's holes can bond the anions around it in many ways. So further starting structures brought those anions together, or moved one towards the empty site. The most promising new structures, if any, were also relaxed in r²SCAN, and count where it finds them clearly lower. A still lower one isn't ruled out.", "Only the nearest neighbours are listed, so longer bonds may be left out.", "The remaining notes are on the crystal's structure and ground state.", "The gap in r²SCAN is typically 20 to 30% too narrow, by our tests."], "caution": "Some of these results are doubtful; see the notes after them.", "structure": {"cell": {"a": 4.462, "c": 8.725}, "sites": [["Zn", "2a", 0, 0, 0], ["Al", "4d", 0, 0.5, 0.25], ["Ge", "2b", 0, 0, 0.5], ["N", "8i", 0.2334, 0.2334, 0.3693]], "relaxed_in": "r²SCAN", "starting_structure": "a calculated one from the Alexandria database"}, "values": {"stable_charges": null, "transition_levels": null, "formation_energy_with_fermi_level_at_valence_band_top_eV": null, "formation_energy_with_fermi_level_in_mid_gap_eV": null}, "ground_state": {"method": "r²SCAN", "program": "our DFT code", "energy_above_hull_meV_per_atom": 9, "magnetic_order": "none"}, "notes_on_the_results": {"notes": ["The band edges are HSE06's, by our DFT code, 4.2 eV apart. Aligned by the mean electrostatic potential, HSE06's valence-band top lies 0.66 eV below r²SCAN's, and its conduction-band bottom 0.15 eV above r²SCAN's, whose gap is 3.41 eV with the supercell's settings. Unless it is said below, a deep level stays put while those edges move, so its depth changes by that edge's shift.", "The defect's levels aren't settled, since at a charge of 0 a run didn't finish or didn't settle.", "The study goes on without counting those runs of the defect, so none of the numbers below is settled. That leaves no calculated state at a charge of 0, though one there may be stable. It may lie far lower, so any formation energy below may be far too high, and any charge beyond those that were calculated is a guess. As the Fermi level rises through the gap, the defect's charge goes from +2 to −1, then −2. (+2/−1) isn't settled: at a charge of 0, a state that holds its hole may be missing. The charge of +2 may not be stable at all, since the state at a charge of 0 may lie lower. (−1/−2) lies 2.13 eV above the valence-band top and 2.10 eV below the conduction-band bottom: its hole traps itself on a single N (one with 2 Al and 1 Ge neighbours). That comes from the closed shell's own orbital, counted from the band edge, which avoids the self-interaction that spreads such a carrier. This level moves with that edge, so HSE06's shift is no part of its depth.", "At a charge of −2, its 4 nearest N (at first 2.03 Å away) move about 0.1 Å outwards. At a charge of +2, one N atom nearby moves 1.1 Å, and then has 1 N at 1.25 Å, while one other N atom moves 1.1 Å. At a charge of −1 the defect has the trapped hole. 69% of its orbital is on one N, with 8% on another N nearby. The first N's bond to Ge, of 1.81 Å, lengthens by 0.06 Å, and its 2 bonds to Al, of 1.83 Å, lengthen by 0.07 Å.", "Formation energy, not settled: 4.81 eV with the Fermi level in mid-gap (5.81 eV at the valence-band top and 0.60 eV at the conduction-band bottom), with a chemical potential, counted from the element at 0 K, of 0.00 eV for Zn, in equilibrium with elemental Ge, elemental Zn and solid ZnGeN₂ from the Materials Project. By these energies the crystal can't form from N₂ at 1000 K and 1 bar (−1.03 eV for N), so, of the growths that its competing phases allow, the one that needs the least of that gas is taken, whether or not it is the best. These energies put the crystal 9 meV per atom above its competing phases of other formulas, which is within the functional's error, so it is taken as level with them, which narrows the chemical potentials' range or fixes them.", "At a charge of −1 the defect can capture an electron from the conduction-band bottom, which frees 2.10 eV. Its luminescence isn't settled, since its levels aren't, so these numbers are only for information. The atoms then move, by 1.3 amu^½ Å in mass-weighted distance, and give 0.67 eV to phonons, so the emission peaks at 1.43 eV. Of that relaxation, 0.18 eV is the correction for the cell's size, mostly for the ions' polarisation beyond it. The motion and its forces are only those within the cell. By the forces that set off that motion, the phonons' mean energy is 71 meV, and so the Huang–Rhys factor is 9.5. That makes the band 0.52 eV wide at half its height in the cold, and 0.55 eV at 300 K. The two states' parabolas cross 0.76 eV up, which is the classical barrier to capture without light. Any error in HSE06's gap passes into these energies.", "These further numbers aren't settled. A state at a charge of +1 isn't counted, since this method can't put a further, loosely held hole on the same footing as the trapped first one. If it is counted, then by r²SCAN's own states, at +4, +3, +2, +1, −1 and −2, without the trapped one, (+1/−1) lies 1.36 eV above the valence-band top."]}, "run_times": {"this_property": ["Our DFT code, r²SCAN single point (8 atoms, 5×5×5 k-mesh): 6 s on 4 vCPUs (Intel Xeon Platinum 8259CL).", "Our DFT code, HSE06 single point (8 atoms, 75 k-points): 10 s on 16 vCPUs (AMD EPYC).", "Our DFT code, r²SCAN single point with band energies (8 atoms, 245 k-points, bands at 4 k-points): 5 s on 4 vCPUs (Intel Xeon 6975P-C).", "Our DFT code, r²SCAN DFPT Γ-point phonons, permittivity and Born charges with their ground state (8 atoms, 5×5×5 k-mesh, further k-points of its own for the field's response): 36 s on 4 vCPUs (Intel Xeon Platinum 8375C).", "pydefect, finite-size charge corrections, 43 runs: 2 to 3 s each on 4 vCPUs, summing to 92 s.", "Its runs, timed or not, include those on the perfect crystal, and any on an element, but not those behind its hull of competing phases."]}}